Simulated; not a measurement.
{"formula": "Cs4RbK3Br8", "space_group": "R-3m", "property": "Bader charges", "method": {"name": "r²SCAN+rVV10, with Bader's analysis of the density", "program": "our DFT code", "known_error": "In our tests on over 100 crystals, our DFT code's and VASP's mean charges of an element differed by 0.01 e in the median, and by about 0.3 e at most, in perchlorates, where our DFT code's match a calculation with all the electrons."}, "notes": ["A Bader charge is not an oxidation state: in a salt it's usually smaller, and in an alloy it also counts how the atoms share the space.", "Our own script averages the atoms' charges, and gives any maximum of the density on a bond between two like atoms of a non-metal or metalloid to those atoms.", "The remaining notes are on the crystal's structure and ground state.", "The gap of a halide in r²SCAN+rVV10 is typically 25 to 35% too narrow, by our tests."], "values": {"mean_charges_e": {"Cs": 0.83, "Rb": 0.83, "K": 0.85, "Br": -0.84}, "mean_basin_volumes_Å3": {"Cs": 40.3, "Rb": 29.1, "K": 22.9, "Br": 48.5}}, "structure": {"cell": {"a": 9.718, "c": 24.268}, "sites": [["Cs", "3a", 0, 0, 0], ["Cs", "9e", 0.5, 0, 0], ["Rb", "3b", 0, 0, 0.5], ["K", "9d", 0.5, 0, 0.5], ["Br", "6c", 0, 0, 0.2408], ["Br", "18h", 0.1637, 0.8363, 0.0915]], "relaxed_in": "r²SCAN+rVV10", "starting_structure": "a calculated one from the Alexandria database"}, "ground_state": {"method": "r²SCAN+rVV10", "program": "our DFT code", "energy_above_hull_meV_per_atom": 31, "magnetic_order": "none"}, "notes_on_the_results": {"notes": ["The basins leave out 2% of the cell, where the density is under 0.001 electrons per bohr³."]}, "run_times": {"this_property": ["Our DFT code, r²SCAN+rVV10 single point with Bader charges (16 atoms, 4×4×4 k-mesh): 39 s on 4 vCPUs (Intel Xeon)."]}}